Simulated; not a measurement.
{"formula": "Sc3CuAu2", "space_group": "P4/mmm", "property": "Mössbauer parameters", "of": {"nucleus": "197Au"}, "method": {"name": "r²SCAN", "program": "dft", "known_error": "Those of linear gold(I) were 11 to 38% too small, and those of square-planar gold(III) up to 1.9 mm/s off, most of all where the measured one is near zero."}, "notes": ["Spin–orbit coupling is left out, which can move the gradients at and beside Au. In our tests it moved some heavy elements' by next to nothing, and Bi's in Bi₂Se₃ by over half.", "The line was fitted to shifts from −1.47 to +2.45 mm/s, so one outside that range may be further off."], "structure": {"cell": {"a": 3.34, "c": 10}, "sites": [["Sc", "1a", 0, 0, 0], ["Sc", "2g", 0, 0, 0.3433], ["Cu", "1d", 0.5, 0.5, 0.5], ["Au", "2h", 0.5, 0.5, 0.1718]], "relaxed_in": "r²SCAN", "starting_structure": "a calculated one from the Alexandria database"}, "values": {"sites": {"Au": {"isomer_shift_mm_per_s": null, "quadrupole_splitting_mm_per_s": -0.5, "Vzz_1e21_V_per_m2": -4.73, "asymmetry": 0, "Vzz_axis": "along c"}}}, "ground_state": {"method": "r²SCAN", "program": "dft", "energy_above_hull_meV_per_atom": 10, "magnetic_order": "none"}, "notes_on_the_results": {"notes": ["The parameters are for atoms at rest. Velocities are for the γ ray of 77.3 keV. The splitting has the sign of eQVzz, for the ground level's tabulated quadrupole moment Q of +547 mb (Stone, IAEA, INDC(NDS)-0833, 2021).", "At Au the isomer shift comes out as +5.83 mm/s.", "By Löwdin's projections in the DFT code, Au's d orbitals hold 9.60 electrons, and dxy + dx²−y² − (dxz + dyz)/2 − dz² is +0.01, with z along the axis of Vzz. These counts move charge from anions to cations, so they compare only between sites with like neighbours, and to about 0.03 electron. A positive imbalance makes Vzz more positive, but uneven p orbitals, which aren't counted, often outweigh it.", "The isomer shift is against a source in Pt, from the density at the nucleus by a straight line that is fitted to the measured shifts of 12 sites. It misses those by nearly a fifth of their range, so the shift isn't given as a value."]}, "run_times": {"this_property": ["r²SCAN single point with electric field gradients (6 atoms, 3,468 k-points): 92 s on 4 vCPUs (Intel Xeon).", "r²SCAN single point with electric field gradients on a coarser k-mesh as a check (6 atoms, 1,800 k-points): 32 s on 4 vCPUs (Intel Xeon).", "r²SCAN single point (6 atoms, 768 k-points): 15 s on 4 vCPUs (AMD EPYC).", "Together these used 9.3 vCPU-minutes."]}}